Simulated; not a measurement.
{"material": "amorphous Si₉₄B₆ oxynitride with 76% N", "family": "silicate glasses and oxynitrides", "design": {"base": "Si", "second": "B", "second_percent": 6, "third": null, "third_percent": 0, "fourth": null, "fourth_percent": 0, "nitrogen": 76}, "nominal_atomic_percent": {"B": 2.47, "N": 44.69, "O": 14.11, "Si": 38.72}, "method": "One cell of this glass, which learned potentials quenched from the melt and DFT then relaxed. One cell's values scatter about the glass's. Springs kept the hot anions from pairing. So fast a quench leaves more disorder than a real glass has, and the composition may really crystallise or unmix. VASP then calculated the cells in r²SCAN+rVV10 at one k-point, without spin. A cell counts as relaxed if no force is over 0.15 eV/Å. A learned potential proposes how the ions follow a strain or a field, and directions in which it slides are pinned. That can leave one cell's modulus a fifth too high. The moduli are Voigt's averages, an upper bound. Neighbours are counted within 1.32 times the cation's usual distance to its three nearest anions, and their means are over the cations. The mean bond length averages each kind of bond's median. The formation energy is from the elements' crystals and molecules, whose runs had their own cutoff and k-meshes, with no correction. The electrons' responses are plain r²SCAN's. The spectrum is of independent electrons on a finer mesh, with the empty bands raised by HSE06's shift. Tauc's line is fitted where α is 30,000 to 200,000 per cm, and no gap is given where it ends well below the cells' lowest transitions. The index is at 633 nm, from ε∞ in a finite field, with that spectrum's dispersion.", "check_against_measurements": {"summary": "Against measurements on dense films and bulk glasses of oxides and oxynitrides, this method's mean error, and its root-mean-square error in a change, were: density 1% low and 5% (45 cases); Young's modulus 18% low and 21% (29 cases); index 1% high and 3% (34 cases); dielectric constant κ 3% low and 37% (76 cases); Tauc gap 13% low and 23% (31 cases, and 1 with no value). Over amorphous materials of all sorts, they were 1% high and 2% for 50 bond lengths, and 1% high and 13% for 53 coordination numbers. No formation energy or thermal conductivity was compared.", "properties": {"density": {"bar": "met", "least_change_taken_as_resolved": "12%"}, "Young's modulus": {"bar": "missed, with an error in a change of 21% (23% among films), against a bar of 11% and 64% for predicting no change", "least_change_taken_as_resolved": "26%"}, "refractive index": {"bar": "missed, with an error in a change of 4.1% among films, against a bar of 3.5% and 19% for predicting no change", "least_change_taken_as_resolved": "7%"}, "dielectric constant κ": {"bar": "missed, with an error in a change of 37% (45% among films), against a bar of 15% and 90% for predicting no change", "least_change_taken_as_resolved": "45%"}, "Tauc gap": {"bar": "missed, with an error in a change of 23%, against a bar of 9% and 39% for predicting no change", "least_change_taken_as_resolved": "26%"}, "mean bond length": {"bar": "missed, with an error in a change of 2.7% among films, against a bar of 2% and 22% for predicting no change", "least_change_taken_as_resolved": "4%"}, "mean coordination number": {"bar": "missed, with an error in a change of 13% (15% among films), against a bar of 10% and 69% for predicting no change", "least_change_taken_as_resolved": "17%"}}}, "caution": "Some of these results are doubtful; see the notes after them.", "atoms_in_the_cell": {"B": 3, "N": 43, "O": 14, "Si": 37}, "density_g_per_cm3": 2.975, "youngs_modulus_gpa": 218.068, "mean_coordination": 3.925, "mean_bond_length_angstrom": 1.707, "formation_energy_ev_per_atom": -1.475, "static_dielectric_constant": 7.47, "refractive_index": 1.919, "tauc_gap_ev": 5.433, "bulk_modulus_gpa": 146.986, "shear_modulus_gpa": 87.037, "electronic_dielectric_constant": 3.598, "hse06_gap_between_levels_at_gamma_ev": 4.877, "failures": [], "structure_from_the_learned_potential": {"cubic_cell_side_angstrom": 10.197, "positions_angstrom": {"B": [[5.294, 6.448, 9.464], [0.46, 0.874, 2.649], [6.734, 5.799, 2.781]], "N": [[9.815, 7.479, 2.655], [3.19, 8.599, 7.429], [3.173, 4.365, 1.273], [5.654, 3.0, 1.519], [9.751, 3.759, 4.879], [7.6, 4.652, 2.831], [0.789, 0.717, 1.426], [4.095, 5.83, 7.35], [10.133, 1.008, 3.931], [5.375, 3.392, 7.283], [5.373, 9.274, 4.388], [0.025, 8.686, 10.093], [7.484, 8.893, 0.169], [7.631, 9.569, 8.01], [1.771, 6.833, 1.091], [2.695, 9.285, 0.161], [8.981, 7.305, 7.687], [1.94, 8.304, 4.548], [5.565, 0.129, 1.578], [3.618, 0.823, 2.784], [7.064, 3.61, 5.512], [0.049, 4.691, 7.584], [3.881, 8.118, 2.366], [4.83, 1.864, 4.824], [6.266, 7.229, 8.753], [0.565, 9.307, 6.696], [4.04, 7.139, 9.745], [2.121, 6.062, 3.509], [8.55, 3.368, 0.444], [9.65, 0.73, 9.054], [9.671, 5.95, 10.153], [7.888, 2.261, 3.222], [7.997, 9.718, 2.838], [2.03, 2.682, 4.312], [6.963, 7.089, 3.497], [5.33, 4.974, 9.675], [1.617, 6.455, 8.366], [4.308, 6.892, 4.877], [1.94, 0.593, 8.669], [2.052, 4.913, 6.053], [2.907, 3.816, 8.629], [7.748, 2.218, 7.979], [10.16, 6.582, 5.356]], "O": [[5.562, 5.703, 2.033], [0.483, 4.633, 2.016], [7.507, 5.103, 7.737], [3.519, 1.967, 0.325], [3.171, 0.223, 5.592], [7.99, 0.828, 5.535], [8.742, 8.585, 4.972], [0.936, 3.369, 10.128], [0.5, 1.805, 6.524], [5.766, 0.477, 6.798], [7.604, 1.229, 0.54], [4.463, 4.397, 4.878], [4.966, 9.799, 9.044], [6.674, 7.245, 6.146]], "Si": [[9.651, 8.011, 6.22], [2.186, 9.076, 6.06], [0.313, 4.966, 5.856], [4.481, 4.406, 8.272], [3.127, 7.821, 0.825], [7.366, 0.748, 7.045], [5.375, 3.271, 5.552], [3.192, 7.062, 8.207], [1.161, 10.1, 0.009], [3.626, 5.512, 5.696], [4.904, 0.305, 5.479], [8.487, 1.984, 9.55], [8.828, 9.32, 9.307], [3.314, 9.709, 8.818], [8.153, 3.688, 4.202], [2.568, 3.275, 0.012], [0.137, 7.29, 0.925], [0.566, 2.313, 4.93], [4.607, 1.582, 1.514], [8.409, 0.804, 3.93], [6.344, 8.932, 9.023], [8.37, 8.116, 3.416], [7.207, 10.056, 1.352], [7.33, 6.698, 7.533], [5.86, 7.59, 4.771], [3.189, 7.396, 3.744], [0.776, 7.098, 3.937], [7.09, 3.629, 7.237], [1.963, 5.353, 1.98], [10.104, 6.186, 8.488], [0.588, 0.641, 7.64], [7.398, 3.157, 1.829], [1.805, 4.814, 7.754], [4.622, 9.604, 2.798], [4.91, 4.517, 1.107], [9.945, 4.339, 0.578], [3.246, 1.68, 4.182]]}}, "structure_relaxed_by_dft": {"cubic_cell_side_angstrom": 10.194, "positions_angstrom": {"B": [[5.302, 6.441, 9.464], [0.471, 0.888, 2.646], [6.726, 5.794, 2.777]], "N": [[9.807, 7.472, 2.651], [3.189, 8.599, 7.426], [3.162, 4.356, 1.268], [5.643, 2.985, 1.519], [9.751, 3.756, 4.868], [7.592, 4.647, 2.82], [0.793, 0.76, 1.415], [4.083, 5.823, 7.356], [10.134, 0.996, 3.933], [5.382, 3.392, 7.277], [5.376, 9.268, 4.389], [0.025, 8.695, 10.095], [7.485, 8.901, 0.168], [7.645, 9.568, 8.009], [1.769, 6.83, 1.092], [2.689, 9.276, 0.152], [8.984, 7.293, 7.672], [1.932, 8.298, 4.552], [5.56, 0.125, 1.575], [3.613, 0.822, 2.787], [7.068, 3.616, 5.505], [0.055, 4.694, 7.577], [3.878, 8.111, 2.372], [4.827, 1.863, 4.832], [6.267, 7.225, 8.751], [0.562, 9.307, 6.692], [4.052, 7.139, 9.748], [2.117, 6.056, 3.509], [8.542, 3.377, 0.439], [9.655, 0.74, 9.056], [9.662, 5.96, 10.148], [7.892, 2.257, 3.22], [7.99, 9.711, 2.835], [2.034, 2.685, 4.326], [6.958, 7.08, 3.495], [5.325, 4.967, 9.676], [1.623, 6.447, 8.373], [4.301, 6.894, 4.887], [1.944, 0.599, 8.663], [2.052, 4.916, 6.046], [2.908, 3.797, 8.623], [7.748, 2.215, 7.978], [10.149, 6.575, 5.349]], "O": [[5.543, 5.697, 2.036], [0.472, 4.632, 2.014], [7.513, 5.101, 7.736], [3.511, 1.96, 0.322], [3.179, 0.219, 5.584], [7.98, 0.836, 5.527], [8.743, 8.59, 4.968], [0.923, 3.38, 10.114], [0.496, 1.809, 6.521], [5.767, 0.466, 6.805], [7.608, 1.249, 0.569], [4.469, 4.398, 4.872], [4.972, 9.799, 9.044], [6.67, 7.24, 6.145]], "Si": [[9.648, 8.008, 6.218], [2.182, 9.074, 6.059], [0.315, 4.961, 5.847], [4.482, 4.396, 8.271], [3.129, 7.816, 0.827], [7.368, 0.745, 7.043], [5.38, 3.272, 5.546], [3.194, 7.063, 8.216], [1.162, 10.108, 0.01], [3.626, 5.508, 5.695], [4.916, 0.304, 5.478], [8.486, 1.992, 9.551], [8.831, 9.334, 9.316], [3.317, 9.709, 8.816], [8.153, 3.69, 4.188], [2.556, 3.266, 0.007], [0.135, 7.294, 0.924], [0.566, 2.307, 4.926], [4.596, 1.573, 1.512], [8.41, 0.797, 3.926], [6.351, 8.927, 9.015], [8.365, 8.113, 3.412], [7.199, 10.053, 1.352], [7.335, 6.699, 7.535], [5.854, 7.586, 4.769], [3.182, 7.39, 3.749], [0.77, 7.093, 3.934], [7.096, 3.629, 7.232], [1.955, 5.348, 1.978], [10.102, 6.186, 8.485], [0.589, 0.643, 7.637], [7.393, 3.136, 1.82], [1.814, 4.806, 7.75], [4.62, 9.596, 2.8], [4.904, 4.506, 1.106], [9.931, 4.35, 0.575], [3.24, 1.671, 4.192]]}}, "notes_on_the_results": {"known_limit": "Over the 6 cells of amorphous Si₉₄B₆ oxynitride with 76% N, 3 of the 15 B atoms have only two neighbours. The learned potential's fast quench often leaves such atoms, so boron's coordination here, and the properties that depend on it, needn't be a real glass's."}, "run_times": ["melt and quench on the learned potential PET-MAD-S 1.6 (with VASP's single points, to correct its pressure), 6 runs (97 to 102 atoms): 3,613 to 8,077 s each on 4 vCPUs (AMD EPYC, Intel Xeon).", "r²SCAN+rVV10 relaxation in VASP, 6 runs (97 to 102 atoms): 187 to 370 s each on 16 vCPUs (AMD EPYC).", "r²SCAN response to a field in VASP, 4 runs (97 to 102 atoms): 851 to 1,135 s each on 16 vCPUs (AMD EPYC).", "r²SCAN+rVV10 force constants in VASP, 4 runs (97 to 102 atoms): 332 to 491 s each on 16 vCPUs (AMD EPYC, Intel Xeon).", "r²SCAN+rVV10 elastic constants in VASP, 6 runs (97 to 102 atoms): 403 to 699 s each on 16 vCPUs (AMD EPYC, Intel Xeon).", "HSE06 levels in VASP, 4 runs (97 to 102 atoms): 95 to 148 s each on 16 vCPUs (AMD EPYC).", "r²SCAN optical spectrum in VASP, 4 runs (97 to 102 atoms): 318 to 503 s each on 16 vCPUs (AMD EPYC)."]}